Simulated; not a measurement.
{"material": "amorphous SiO₂/largely crystalline HfO₂ with an oxide layer of Be", "family": "dipole layers between amorphous silica and largely crystalline hafnia", "design": {"dopant": "Be", "codopant": null, "share": 50}, "added_cations_1e14_per_cm2": {"Be": 7.26}, "method": "Learned potentials made this structure. NEP89 quenched the two films, and PET-MAD relaxed them, and then, with every mass set to 25 u, melted the middle of the stack at 5000 K, held it at 3200 K for 4.5 ps, cooled it to 1400 K in 9 ps and then to 100 K, and relaxed it. r²SCAN at 500 eV (PAW, Γ point, dipole correction) then relaxed it for up to 12 steps, towards 0.12 eV/Å. Atoms tagged 0 stayed where the potentials put them, and those tagged 2 moved as one body. The undoped stacks' and crystalline oxides' values were calculated beforehand in the DFT code, with the same PAW files. A threshold shift is the vacuum step of a blank, which is the same stack with a layer of HfO₂, less this stack's.", "check_against_measurements": "This method missed its check: for six elements, differences between mean shifts were 0.32 V off, where 0.25 was allowed and predicting no change gives 0.44. That supports a large change's direction, and not its size. The other quantities are unchecked. No measured shift was compared for Be.", "limits": "There is no silicon channel, gate metal or fixed charge, and the layer was put at the interface by hand. The potentials have no explicit long-range electrostatics. PET-MAD's energies favour large dipoles more than r²SCAN's do, so it probably exaggerates differences between layers. The slab's free faces can set its gap. The melt's height is fixed by an assumed volume for each oxide, which the added thickness mostly repeats.", "note": "This is one small glass. Its step scatters from glass to glass by 0.6 to 1.2 V, depending on the layer, so only the mean of many is a prediction. A state's shares are as the DFT code divides it among the atoms, and another division would give other shares.", "zero_of_the_shifts": "The blank only adds HfO₂ to HfO₂, which should shift nothing, yet its vacuum step lies 0.26 ± 0.05 V from that of the stack with no layer, for an unknown cause. So the zero of these shifts is unsure by about that much, and those from the blank were mostly more negative than the measured ones.", "threshold_shift_of_all_cells_V": {"mean": 0.151, "standard_error": 0.078, "cells": 127, "mean_from_the_stack_with_no_layer": 0.411}, "r2SCAN": {"vacuum_step_hafnia_less_silica_eV": -2.114, "slab_gap_eV": 3.765, "highest_filled_state_shares": {"O": 0.95, "Si": 0.03, "Hf": 0.01, "Be": 0.02}, "lowest_empty_state_shares": {"O": 0.41, "Si": 0.0, "Hf": 0.58, "Be": 0.01}, "threshold_shift_V": 0.731, "largest_force_left_eV_per_angstrom": 0.107, "dopants": {"Be": {"effective_coordination_number": 3.14, "oxygen_bond_angstrom": 1.578, "share_of_its_oxygens_on_Si": 0.45, "share_of_its_oxygens_on_Hf": 0.7}}, "Si_O_Si_bridges": 42, "oxygens_on_one_Si": 12, "O_O_bonds": 0}, "structure_from_the_learned_potentials": {"cell_angstrom": [10.5, 10.5, 28.0], "elements": "O O O O O O O O Si O Si O O O Si O Si O O Si O Si O O Si Si Si O O O Si O O O Si O Si O O O Si O O O O O O O O Si Si Si Si O Si O O O O Si O O Si O Si O Si O O O Si Si Hf O O Hf Hf O O O O Hf O O O O O Hf O Hf O O O O Hf O O Hf O Hf O Hf O O O O O O Hf O O O O Hf Hf Hf O Hf O O Hf O O O Hf O Hf O O O Hf Hf O O Hf O Hf O O O Hf O Hf O Be O Be Be O O Be O O Be Be O Be O Be O", "tags": "0010101011011011001010000001111001010101011010001010001011110011101010112121222212122121111211212112121222112222121121221121221221221121111212111111111111111111", "positions_angstrom": [[5.346, 7.885, 5.719], [6.791, 5.822, 6.12], [7.573, 7.711, 11.913], [0.037, 2.566, 6.935], [5.303, 6.169, 11.667], [3.437, 4.273, 8.354], [0.408, 2.393, 11.387], [1.665, 0.792, 5.967], [1.63, 9.515, 13.135], [7.648, 9.979, 10.632], [1.586, 2.216, 6.729], [7.235, 5.003, 10.111], [0.417, 10.32, 10.231], [2.336, 8.826, 7.466], [7.603, 0.812, 9.728], [1.654, 3.862, 9.737], [7.77, 0.373, 6.568], [4.191, 5.452, 6.096], [6.288, 1.571, 10.271], [1.474, 7.513, 7.942], [4.719, 1.334, 12.496], [8.383, 5.905, 6.389], [7.542, 0.557, 8.164], [5.347, 9.317, 7.916], [9.937, 8.491, 6.179], [5.214, 8.133, 9.03], [2.143, 9.734, 6.105], [2.81, 5.502, 14.17], [9.897, 7.517, 15.446], [4.345, 8.307, 10.334], [10.101, 1.004, 11.079], [5.153, 6.782, 8.115], [8.458, 3.424, 8.255], [2.702, 2.987, 13.08], [2.932, 2.97, 9.169], [2.284, 0.401, 12.563], [5.375, 6.476, 6.518], [5.234, 8.386, 12.99], [8.534, 5.994, 8.015], [1.068, 8.556, 11.954], [9.028, 3.075, 6.757], [5.489, 3.617, 11.546], [9.762, 4.676, 10.186], [8.937, 9.77, 6.269], [7.294, 4.787, 12.83], [9.098, 7.178, 5.643], [3.725, 9.862, 5.664], [1.899, 6.135, 7.162], [8.959, 1.59, 10.079], [8.52, 4.809, 9.125], [6.871, 8.298, 13.231], [2.922, 4.879, 6.923], [5.168, 9.394, 6.287], [10.449, 7.977, 7.634], [7.92, 8.403, 10.49], [0.84, 8.941, 5.4], [6.827, 7.913, 9.445], [9.522, 0.442, 12.441], [9.481, 8.098, 10.24], [1.84, 4.31, 13.546], [6.382, 10.398, 5.854], [2.355, 1.893, 8.116], [0.487, 8.684, 10.449], [3.334, 2.129, 10.526], [5.952, 2.091, 11.762], [8.192, 1.866, 6.06], [3.166, 1.735, 12.145], [2.261, 3.598, 6.132], [1.458, 7.682, 9.567], [8.988, 4.465, 5.905], [0.546, 3.941, 10.87], [6.33, 4.996, 11.458], [3.973, 2.419, 22.174], [1.515, 5.899, 16.735], [2.684, 4.172, 22.544], [5.636, 3.782, 17.294], [1.308, 4.171, 21.075], [0.186, 9.421, 20.778], [7.965, 5.914, 20.584], [7.96, 9.416, 20.583], [6.808, 4.11, 18.928], [3.97, 9.419, 22.175], [5.273, 4.628, 15.333], [5.439, 5.92, 20.777], [5.124, 7.669, 22.596], [9.393, 0.85, 18.879], [2.712, 9.419, 20.592], [8.372, 2.588, 18.482], [1.503, 4.132, 18.894], [9.069, 9.42, 15.224], [6.908, 5.911, 16.887], [7.93, 7.668, 22.536], [1.61, 7.679, 19.037], [1.992, 2.695, 16.738], [1.307, 7.672, 21.076], [9.328, 4.46, 18.032], [2.679, 0.669, 22.546], [8.384, 9.486, 18.458], [7.389, 9.068, 16.68], [3.976, 5.919, 22.172], [2.013, 0.633, 18.778], [6.559, 4.17, 21.07], [6.794, 0.604, 18.872], [10.37, 7.672, 22.6], [5.126, 4.17, 22.597], [2.682, 7.672, 22.548], [2.718, 8.511, 13.908], [1.992, 8.846, 16.672], [9.218, 9.419, 22.167], [2.716, 5.923, 20.591], [0.188, 2.421, 20.778], [5.434, 9.421, 20.78], [8.257, 3.662, 14.783], [9.22, 2.42, 22.168], [2.806, 9.23, 18.388], [7.113, 5.353, 14.889], [5.122, 0.67, 22.599], [2.853, 2.501, 18.449], [7.928, 0.672, 22.532], [10.369, 0.67, 22.596], [2.584, 5.969, 18.477], [9.275, 7.679, 18.556], [7.931, 4.172, 22.545], [3.972, 4.435, 18.148], [6.552, 0.671, 21.067], [7.962, 2.428, 20.584], [1.329, 7.589, 15.4], [0.191, 5.922, 20.783], [10.373, 4.168, 22.598], [4.744, 9.761, 17.645], [1.305, 0.671, 21.074], [9.22, 5.918, 22.17], [8.637, 0.948, 14.89], [1.025, 4.781, 12.196], [6.554, 7.671, 21.066], [9.786, 2.265, 16.856], [8.201, 6.096, 18.518], [4.543, 7.218, 15.367], [7.56, 9.669, 13.692], [2.714, 2.417, 20.592], [0.549, 3.979, 16.674], [5.436, 2.421, 20.779], [5.668, 7.96, 17.122], [9.824, 9.973, 16.979], [4.115, 5.712, 14.956], [0.727, 4.069, 14.713], [4.179, 8.112, 14.116], [8.471, 2.268, 15.676], [6.695, 7.692, 18.888], [4.017, 7.356, 18.151], [4.854, 7.596, 11.574], [0.526, 9.498, 14.337], [4.735, 1.98, 17.78], [8.27, 0.709, 13.342], [5.496, 0.602, 18.024], [7.234, 2.552, 16.827], [10.135, 0.859, 17.507], [7.296, 2.029, 12.742], [7.81, 3.373, 13.325], [7.192, 7.249, 14.418]]}, "structure_after_r2SCAN": {"cell_angstrom": [10.5, 10.5, 28.0], "elements": "O O O O O O O O Si O Si O O O Si O Si O O Si O Si O O Si Si Si O O O Si O O O Si O Si O O O Si O O O O O O O O Si Si Si Si O Si O O O O Si O O Si O Si O Si O O O Si Si Hf O O Hf Hf O O O O Hf O O O O O Hf O Hf O O O O Hf O O Hf O Hf O Hf O O O O O O Hf O O O O Hf Hf Hf O Hf O O Hf O O O Hf O Hf O O O Hf Hf O O Hf O Hf O O O Hf O Hf O Be O Be Be O O Be O O Be Be O Be O Be O", "tags": "0010101011011011001010000001111001010101011010001010001011110011101010112121222212122121111211212112121222112222121121221121221221221121111212111111111111111111", "positions_angstrom": [[5.346, 7.885, 5.719], [6.791, 5.822, 6.12], [7.669, 7.75, 11.892], [0.037, 2.566, 6.935], [5.353, 6.2, 11.691], [3.437, 4.273, 8.354], [0.391, 2.426, 11.426], [1.665, 0.792, 5.967], [1.749, 9.512, 13.044], [7.599, 10.014, 10.627], [1.586, 2.216, 6.729], [7.208, 4.996, 10.066], [0.509, 10.357, 10.179], [2.336, 8.826, 7.466], [7.627, 0.842, 9.714], [1.605, 3.805, 9.68], [7.77, 0.373, 6.568], [4.191, 5.452, 6.096], [6.349, 1.674, 10.235], [1.474, 7.513, 7.942], [4.816, 1.32, 12.458], [8.383, 5.905, 6.389], [7.542, 0.557, 8.164], [5.347, 9.317, 7.916], [9.937, 8.491, 6.179], [5.214, 8.133, 9.03], [2.143, 9.734, 6.105], [3.029, 5.49, 14.034], [10.07, 7.535, 15.319], [4.353, 8.312, 10.337], [10.163, 1.011, 11.036], [5.153, 6.782, 8.115], [8.458, 3.424, 8.255], [2.793, 2.964, 13.037], [2.932, 2.97, 9.169], [2.388, 0.388, 12.46], [5.375, 6.476, 6.518], [5.332, 8.454, 12.927], [8.534, 5.994, 8.015], [1.084, 8.569, 11.915], [9.028, 3.075, 6.757], [5.526, 3.649, 11.616], [9.748, 4.693, 10.21], [8.937, 9.77, 6.269], [7.43, 4.834, 12.735], [9.098, 7.178, 5.643], [3.725, 9.862, 5.664], [1.899, 6.135, 7.162], [9.016, 1.57, 10.034], [8.52, 4.809, 9.125], [6.96, 8.382, 13.179], [2.922, 4.879, 6.923], [5.168, 9.394, 6.287], [10.449, 7.977, 7.634], [7.938, 8.451, 10.454], [0.84, 8.941, 5.4], [6.831, 7.919, 9.447], [9.581, 0.373, 12.364], [9.499, 8.187, 10.18], [2.001, 4.343, 13.446], [6.382, 10.398, 5.854], [2.355, 1.893, 8.116], [0.52, 8.72, 10.406], [3.406, 2.158, 10.501], [6.029, 2.126, 11.75], [8.192, 1.866, 6.06], [3.269, 1.728, 12.099], [2.261, 3.598, 6.132], [1.47, 7.677, 9.559], [8.988, 4.465, 5.905], [0.556, 3.954, 10.854], [6.365, 5.022, 11.443], [4.302, 2.467, 22.015], [1.791, 5.954, 16.617], [3.014, 4.22, 22.385], [5.933, 3.83, 17.134], [1.637, 4.219, 20.915], [0.515, 9.469, 20.618], [8.295, 5.962, 20.424], [8.289, 9.464, 20.424], [7.112, 4.152, 18.779], [4.299, 9.467, 22.016], [5.551, 4.679, 15.187], [5.768, 5.968, 20.617], [5.453, 7.717, 22.436], [9.692, 0.901, 18.714], [3.041, 9.467, 20.432], [8.657, 2.633, 18.324], [1.814, 4.18, 18.744], [9.261, 9.479, 15.072], [7.19, 5.925, 16.759], [8.259, 7.716, 22.376], [1.928, 7.723, 18.886], [2.276, 2.737, 16.59], [1.636, 7.72, 20.917], [9.633, 4.51, 17.916], [3.008, 0.717, 22.387], [8.676, 9.533, 18.302], [7.652, 9.118, 16.553], [4.305, 5.967, 22.013], [2.343, 0.677, 18.636], [6.888, 4.219, 20.91], [7.078, 0.638, 18.714], [10.7, 7.72, 22.44], [5.455, 4.218, 22.438], [3.011, 7.72, 22.388], [2.834, 8.47, 13.77], [2.25, 8.88, 16.53], [9.548, 9.467, 22.008], [3.045, 5.971, 20.432], [0.517, 2.469, 20.619], [5.764, 9.469, 20.62], [8.502, 3.715, 14.636], [9.55, 2.468, 22.008], [3.113, 9.273, 18.209], [7.389, 5.424, 14.758], [5.451, 0.718, 22.44], [3.167, 2.54, 18.279], [8.258, 0.72, 22.373], [10.698, 0.718, 22.437], [2.901, 6.02, 18.325], [9.576, 7.734, 18.413], [8.261, 4.22, 22.386], [4.279, 4.469, 18.006], [6.881, 0.719, 20.908], [8.291, 2.476, 20.425], [1.506, 7.602, 15.301], [0.52, 5.97, 20.624], [10.702, 4.217, 22.439], [5.049, 9.793, 17.463], [1.634, 0.719, 20.915], [9.549, 5.966, 22.011], [8.839, 1.002, 14.774], [1.158, 4.81, 12.117], [6.884, 7.719, 20.907], [10.051, 2.32, 16.684], [8.51, 6.154, 18.37], [4.694, 7.222, 15.259], [7.619, 9.761, 13.637], [3.043, 2.465, 20.433], [0.832, 4.027, 16.587], [5.765, 2.469, 20.619], [5.956, 7.979, 16.951], [10.072, 10.016, 16.802], [4.345, 5.716, 14.802], [0.902, 4.172, 14.635], [4.295, 8.117, 14.041], [8.738, 2.337, 15.529], [6.998, 7.726, 18.73], [4.333, 7.403, 18.02], [4.904, 7.621, 11.56], [0.713, 9.562, 14.285], [5.036, 2.013, 17.62], [8.355, 0.74, 13.267], [5.796, 0.637, 17.833], [7.514, 2.595, 16.686], [10.374, 0.906, 17.312], [7.396, 2.069, 12.694], [7.96, 3.415, 13.223], [7.29, 7.352, 14.386]]}, "run_times": ["melt and quench of 2 cells with the learned potential PET-MAD, 64 runs (160 atoms): 2,552 to 5,423 s each on 4 vCPUs (AMD EPYC, Intel Xeon).", "r²SCAN relaxation, 127 runs (160 atoms): 100 to 763 s each on 16 vCPUs (AMD EPYC, Intel Xeon).", "HSE06 single point, 4 runs (160 atoms): 381 to 795 s each on 16 vCPUs (AMD EPYC, Intel Xeon)."]}